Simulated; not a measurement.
{"step": "CHNH* → CH* + NH*", "face": "RuAl(110)", "about": "Part of a network of reactions for the thermal atomic layer deposition of RuAl on itself. The slab was cut from the crystal at rev-vdW-DF2's lattice (a = 2.993 Å), and is 6.3 Å thick, with its lowest 50% of atoms held and Al and Ru outermost. In rev-vdW-DF2 its surface energy is 42% above that of the lowest face that was tried, (100), at chemical potentials midway between those of the film's equilibria with its two neighbouring solids. In rev-vdW-DF2's tests of this slab with Cl, CO and an adatom, a finer k-mesh than the energies' moved an energy of adsorption by up to 0.007 eV (0.4%), a wider cell (where the site was the same) by 0.01 eV (0.6%), and more held layers by 0.05 eV (2.7%), where the percentages are of those energies' mean size. The clean slab has no moment in rev-vdW-DF2, but r²SCAN+rVV10 has a magnetic state that is 1 meV an atom lower, which isn't used.", "method": "Plane-wave PAW DFT in our DFT code. rev-vdW-DF2 made the structures and vibrations, from starts that learned potentials proposed, and r²SCAN+rVV10, optB88-vdW and RPBE are single points on those structures. optB88-vdW is close kin to rev-vdW-DF2, so their agreement shows little, and RPBE has no dispersion, so it binds large fragments too weakly. A star marks what is adsorbed. Each fragment is alone in its cell on a clean face, where a film that grows is crowded and rough. Energies are electronic, with no zero-point energy unless they say so. The slab is Al32Ru32, with its lowest 32 atoms held, in a cell of 1.01 nm² by 22.5 Å, with a dipole correction. Its k-mesh is 2×2 shifted for structures and 3×3 for energies, which are extrapolated from a Gaussian smearing of 0.2 eV. Each energy had a search for lower electronic states. rev-vdW-DF2's also tested for a magnet, and the other methods have spin only where it found one. Wavenumbers are with the slab held still, so by the reduced mass the stretch of a bond to one of its atoms is too low, by up to about half where that atom is much the lighter. Reactants and products are each at their lowest found, and apart, from runs that aren't among those timed here. Atoms count as bonded within 1.22 times the sum of their covalent radii plus 0.1 Å, and hollows of different stacking aren't told apart.", "search": "The learned potential PET-MAD began 18 scans and 40 guesses with the bonds half made, and refined the lowest, which it also tried at 24 other places. Another learned potential climbed from 32 copies of the lowest tops. DFT tried 1 of the lowest paths, and a lower one may exist. Moves between sites and conformers are taken to be faster than the step. One calculator jumped between all these structures, which is the likely cause of any warning on its trajectory's energy.", "known_errors": ["Against 15 barriers of small molecules on Ru, Rh, Ir and NiAl, derived from measurements (three are those of functionals that match molecular beams, one of them RPBE), the mean absolute error was 0.41 eV (46% of the mean size) in rev-vdW-DF2, 0.50 (55%) in r²SCAN+rVV10, 0.35 (39%) in optB88-vdW and 0.16 (18%) in RPBE. On average rev-vdW-DF2 put the 7 from the gas 0.56 eV (77%) too low, the 5 splittings on the surface 0.29 eV (31%) too low and the 3 recombinations 0.28 eV (22%) too high. In rev-vdW-DF2, 29 differences between them of over 0.2 eV (0.87 on average) were 58% off, and 86% had the right sign. So rev-vdW-DF2 missed our pass mark (0.2 eV and 25%, with differences under 50% off and 85% right in sign). RPBE met it. Trends between faces are barely tested. No measured case had a halogen, a precursor or a large ligand, or was on Mo or a silicide.", "A random 162 steps were searched again on PET-MAD alone, about three times as hard and from another seed. In rev-vdW-DF2 its top was over 0.1 eV lower (about 14% of a typical barrier) in 24, and that much higher in 11. Only 10 of the lower ones were converged saddles that lead to the products, and those were at most 0.5 eV lower.", "As a test of the program alone, VASP made r²SCAN+rVV10 single points on the same structures for 1099 steps of smaller fragments without spin. Its barriers differed from our DFT code's by a mean 0.004 eV (0.6% of their mean size), and by at most 0.03."], "outcome": "The top is a saddle that was converged on DFT's forces, with a negative curvature along its mode. DFT relaxations from its two sides gave the structures before and after it. Those could stop at 0.05 eV/Å, so either may be a shelf and no true minimum.", "top_above_the_reactants_eV": {"rev-vdW-DF2": 0.83, "r²SCAN+rVV10": 0.81, "optB88-vdW": 0.82, "RPBE": 0.88, "range": "0.07 eV, 8% of their mean size (0.02 eV without RPBE)"}, "reaction_energy_eV": {"rev-vdW-DF2": -0.55, "r²SCAN+rVV10": -0.71, "optB88-vdW": -0.54, "RPBE": -0.45, "range": "0.26 eV, 46% of their mean size (0.17 eV without RPBE)", "signs": "agree"}, "rates": {"about": "By transition-state theory, at kT/h over the highest in free energy of the top and the two sides, with no tunnelling, diffusion or count of equivalent paths. Where two fragments meet, a constant is per site, and is to be multiplied by both coverages. The adsorbate's atoms vibrate harmonically on a rigid slab, with imaginary modes and those under 50 cm⁻¹ raised to that, which understates the entropy of what is loosely bound.", "°C": [200, 300, 400], "forward": {"rev-vdW-DF2_zero_point_change_to_the_top_eV": -0.08, "rev-vdW-DF2_prefactor_over_the_top_at_300_°C_per_s": "8.8e+12", "log10_rate_constant_per_s": {"rev-vdW-DF2": [5.0, 6.4, 7.4], "r²SCAN+rVV10": [5.1, 6.6, 7.6], "optB88-vdW": [5.0, 6.5, 7.5], "RPBE": [4.4, 5.9, 7.0], "range": [0.7, 0.7, 0.6], "range_without_RPBE": [0.1, 0.2, 0.2]}}, "backward": {"rev-vdW-DF2_zero_point_change_to_the_top_eV": 0.0, "rev-vdW-DF2_prefactor_over_the_top_at_300_°C_per_s": "5.2e+12", "log10_rate_constant_per_s": {"rev-vdW-DF2": [-1.9, 0.6, 2.4], "r²SCAN+rVV10": [-3.5, -0.7, 1.3], "optB88-vdW": [-1.8, 0.8, 2.6], "RPBE": [-1.5, 1.0, 2.8], "range": [2.0, 1.7, 1.5], "range_without_RPBE": [1.7, 1.5, 1.3]}}}, "in_rev-vdW-DF2": {"apart": {"CHNH*": "C to 2 Ru; N to 1 Al and 1 Ru", "CH*": "C to 2 Al and 2 Ru", "NH*": "N to 1 Al and 2 Ru"}, "along_the_path": {"before": {"eV_against_the_top_on_the_structures_mesh": -0.81, "parting_C1–N3_Å": 1.39, "bonded": "C to 2 Ru; N to 1 Al and 1 Ru"}, "top": {"eV_against_the_top_on_the_structures_mesh": 0.0, "parting_C1–N3_Å": 1.85, "bonded": "C to 1 Al and 2 Ru; N to 2 Al and 1 Ru"}, "after": {"eV_against_the_top_on_the_structures_mesh": -1.1, "parting_C1–N3_Å": 2.95, "bonded": "C to 1 Al and 2 Ru; N to 2 Al and 2 Ru"}}, "at_the_top": {"bonds_to_the_slab_Å": {"C1–Ru(s)": [1.97, 1.98], "C1–Al(s)": [2.33], "N3–Al(s)": [1.94, 2.09], "N3–Ru(s)": [2.22]}, "own_bonds_Å": {"C1–H2": 1.1, "C1–N3": 1.85, "N3–H4": 1.03}, "bader_charge_e": -1.42, "bader_charges_e": {"C1": -0.45, "H2": 0.07, "N3": -1.42, "H4": 0.38}, "work_function_eV": {"clean": 4.91, "with_it": 4.48}, "d_band_centre_of_the_bonded_atoms_when_clean_eV": -0.83, "largest_move_of_a_slab_atom_Å": 0.17, "wavenumbers_cm-1": "486i 218 344 446 485 567 697 771 876 972 2968 3371", "structure_Å": "C1 0.00 0.00 1.30; H2 -0.09 0.17 2.39; N3 0.42 -1.80 1.29; H4 0.34 -2.03 2.28; Al(s) 1.66 -1.02 0.02; Ru(s) 0.64 1.39 0.06; Ru(s) -1.20 -0.93 0.04; Al(s) -0.20 -3.36 0.04"}}, "run_times": ["a search for a fragment's poses with the learned potential PET-MAD (68 atoms): 232 s on 16 vCPUs (Intel Xeon).", "a search for a step's saddles with the learned potential PET-MAD (68 atoms): 674 s on 16 vCPUs (AMD EPYC).", "rev-vdW-DF2 search for a saddle and its ends in our DFT code, with the learned potential PET-MAD choosing the steps (68 atoms): 198 s on 16 vCPUs (AMD EPYC).", "rev-vdW-DF2 relaxation of a slab in our DFT code (64 atoms): 22 s on 16 vCPUs (AMD EPYC).", "rev-vdW-DF2 single point on a slab in our DFT code, with a search for lower electronic states, 3 runs (64 to 68 atoms): 40 to 566 s each on 16 vCPUs (AMD EPYC, Intel Xeon).", "r²SCAN+rVV10 single point on a slab in our DFT code, with a search for lower electronic states, 2 runs (64 to 68 atoms): 60 to 305 s each on 16 vCPUs (AMD EPYC, Intel Xeon).", "optB88-vdW single point on a slab in our DFT code, with a search for lower electronic states, 2 runs (64 to 68 atoms): 46 to 61 s each on 16 vCPUs (Intel Xeon).", "RPBE single point on a slab in our DFT code, with a search for lower electronic states, 2 runs (64 to 68 atoms): 22 to 94 s each on 16 vCPUs (Intel Xeon).", "searches for saddles and their ends with a learned potential, and not DFT (68 atoms): 16 s on one shared H100.", "rev-vdW-DF2 force constants of an adsorbate by finite differences in our DFT code (68 atoms): 302 s on 16 vCPUs (AMD EPYC)."]}